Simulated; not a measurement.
{"formula": "La3SbSe6", "space_group": "Cmc2_1", "property": "surface energy and band edges", "of": {"face": "(1 1 1)", "terminations": ["La, with Se at 0.44 Å beneath it as cut", "Sb, with 2 Se at 0.44 Å beneath it as cut"]}, "method": {"name": "r²SCAN+rVV10 on a slab, with HSE06 for the band edges that are marked so", "program": "dft", "known_error": "In our tests on ten faces, ionisation energies were on average 0.4 eV off in HSE06 and 0.8 in r²SCAN, and up to 1.1 and 1.7 too low (MgO), and seven faces' affinities 0.3 and 0.4 eV off on average, and up to 0.9 and 1.2; the surface energy is untested."}, "notes": ["The cut breaks 7.5 La–Se (2.95 to 3.24 Å) and 2.8 Sb–Se (2.79 to 3.29 Å) bonds per nm², for the two new faces together.", "The slab's two sides differ, so its energy and stress are their means, and any pair of numbers is in the order of the terminations.", "The slab is bare and stoichiometric. A learned potential (PET-OMat) chose its cut and starting positions, from which r²SCAN+rVV10 relaxed it, with its middle held. A reconstruction may have been missed.", "The values leave out spin–orbit coupling.", "The remaining notes are on the crystal's structure and ground state.", "The gap in r²SCAN+rVV10 is typically 20 to 30% too narrow, by our tests."], "structure": {"cell": {"a": 11.512, "b": 14.414, "c": 7.29}, "sites": [["La", "4a", 0, 0.098, 0], ["La", "8b", 0.1837, 0.3997, 0.0967], ["Sb", "4a", 0, 0.3242, 0.6155], ["Se", "4a", 0, 0.2663, 0.2505], ["Se", "4a", 0, 0.49, 0.8537], ["Se", "8b", 0.1643, 0.0294, 0.2967], ["Se", "8b", 0.1649, 0.2398, 0.801]], "relaxed_in": "r²SCAN+rVV10", "starting_structure": "a calculated one from the Alexandria database", "slab": {"atoms": 60, "thickness_A": 17.0, "surface_cell": {"a": 9.22, "b": 11.76, "gamma": 80.0}}}, "values": {"mean_surface_energy_J_per_m2": 0.48, "ionisation_energy_eV": [5.04, 5.21], "electron_affinity_eV": [3.69, 3.85], "ionisation_energy_hse06_eV": [5.18, 5.33], "electron_affinity_hse06_eV": [3.49, 3.65], "mean_tensile_surface_stress_averaged_over_directions_N_per_m": 0.4, "outer_atoms_move_out_from_slab_middle_A": [{"La": -0.47}, {"Sb": -0.06}]}, "ground_state": {"method": "r²SCAN+rVV10", "program": "dft", "energy_above_hull_meV_per_atom": 63, "magnetic_order": "none"}, "run_times": {"this_property": ["The learned potential PET-OMat, first guess at the structure, which DFT may not use (20 atoms): 7 s on 4 vCPUs (Intel Xeon).", "The learned potential PET-OMat, screening and relaxations of candidate slabs, 3 runs (at most 128 atoms): from 55 s (1 face) to 5.1 min (13 faces) on 16 vCPUs, summing to 8.0 min.", "r²SCAN+rVV10 single point, 13 runs: from 13 s (40 atoms, 10 k-points) to 3.8 min (40 atoms, 195 k-points) on 16 vCPUs, summing to 11 min.", "r²SCAN+rVV10 single point, 3 runs (20 atoms): from 23 s (3×3×3 k-mesh) to 47 s (30 k-points) on 4 vCPUs (AMD EPYC), summing to 1.7 min.", "r²SCAN+rVV10 single point (120 atoms, 15 k-points, cell with vacuum): 7.9 min on 32 vCPUs (Intel Xeon).", "r²SCAN+rVV10 relaxation in a fixed cell, 6 runs (cell with vacuum): from 34 s (40 atoms, 4 k-points, 6 steps) to 97 s (60 atoms, 4 k-points, 8 steps) on 16 vCPUs, summing to 5.6 min.", "r²SCAN+rVV10 single point with band energies, 2 runs (60 atoms, cell with vacuum): 1.8 min (4 k-points, bands at 10 k-points) and 2.2 min (6 k-points, bands at 14 k-points) on 16 vCPUs (AMD EPYC).", "r²SCAN+rVV10 single point with band energies, 2 runs (20 atoms, bands at 1 k-point): 25 s (3×3×3 k-mesh) and 32 s (36 k-points) on 4 vCPUs (AMD EPYC).", "HSE06 single point with band energies (20 atoms, 36 k-points, bands at 7 k-points): 59 s on 32 vCPUs (AMD EPYC).", "HSE06 single point, 2 runs (40 atoms, 4 k-points, cell with vacuum): 2.2 to 2.5 min each on 16 vCPUs.", "Together these used 14 vCPU-hours.", "These runs were for 5 cuts of its faces together."]}}